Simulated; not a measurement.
{"material": "amorphous B₀.₉Si₀.₁O₁.₁₃N₀.₂₈ on GaAs", "family": "amorphous insulators on silicon, germanium and other cubic channels", "design": {"channel": "GaAs", "host": "B", "guest": "Si", "share": 0.1, "nitrogen": 0.2}, "what": "one periodic stack of amorphous B₀.₉Si₀.₁O₁.₁₃N₀.₂₈ and GaAs(001), with two interfaces", "formula": "Ga48As40B64N22O89Si7", "method": "A stack is periodic, with two abrupt interfaces on GaAs(001), and has no native oxide, interlayer, hydrogen or fixed charge. Both of the channel's faces end in Ga. The insulator has just enough extra anions to take the electrons of the faces' cut bonds. The insulator was melted and quenched between the faces by the learned potential PET-MAD, with every mass set to 25 u, under restraints that keep the channel whole, its back bonds free of anions, the anions apart and the film unpolarised. Then r²SCAN relaxed it for up to about eight steps at one k-point, with the channel's inner planes held, and lined up the two sides by the potentials at their atoms. The insulator's edges are medians over 6 cells of the glass alone, which PET-MAD quenched and r²SCAN relaxed. They are from PBE0 with 1/ε∞ of exact exchange, in one snapshot of PET-MAD's zero-point and 300 K vibrations. The channel's edges are HSE06's at r²SCAN's lattice, with the valence edge raised as spin–orbit coupling raises r²SCAN's. The code is our DFT code, but for the channel's lattice and spin–orbit shift and the glass's ε∞, which are VASP's.", "check_against_measurements": {"summary": "This method failed its check, against internal photoemission from one group on 12 channels and photoemission from seven groups on silicon. Between channels, a change in the insulator's conduction edge over the channel's valence edge was 0.68 eV off (root mean square), where 0.5 was allowed and predicting no change gives 0.70. A change of insulator was 0.69 eV off for electrons, against 0.64, and 0.87 for holes, against 0.92. Without silica, both were about twice as far off as predicting no change. Against internal photoemission, the conduction edges of insulators other than silica lay 0.5 eV too low on silicon, on average, and 0.5 eV too high on germanium. Barriers for holes were 0.7 eV too high on average, and Al₂O₃'s and HfO₂'s on silicon 0.9 to 2.3 eV too high. Nine of the alloy channels weren't compared, SiGe among them. The channel's gap, which the barrier for electrons subtracts, is unchecked, as are the density, the permittivity and the bonds.", "properties": {}}, "caveats": ["The potential feels no long-range field, and it sets where the ions near the interface end up, and so the interface's dipole. Melting eight pairs again in r²SCAN moved their mean barriers by up to 0.7 eV, and the standard errors leave that out.", "A stack has a gap if r²SCAN gives it over 0.3 eV at its one k-point. The others are averaged in, and the mean is unsound if they are the majority.", "By our own rule, a cell is partly crystallised if its cations' strongest Bragg peak is over half a perfect crystal's. Glassy ones have 0.15 to 0.4 of it, and some lie between.", "The hybrid's gaps of these glasses can miss those of real films by about 2 eV either way. Silica's is 9.9 eV against a measured 8.9 (Afanas'ev and Stesmans, 2000)."], "this_stack": {"electron_barrier_ev": 3.398, "hole_barrier_ev": 3.839, "r2scan_gap_at_one_k_point_ev": 0.635}, "mean_of_all_stacks": {"electron_barrier_ev": 4.217, "hole_barrier_ev": 3.019, "percent_with_a_gap": 50.0}, "partly_crystallised": false, "strongest_bragg_peak_of_the_cations": 0.192, "mean_atom_of_the_channel_faces": {"bonds_to_insulator_anions": 1.812, "bonds_to_insulator_cations": 0.125, "bonds_along_the_face": 0.0, "share_with_under_four_bonds": 0.188}, "largest_force_left_ev_angstrom": 0.124, "quench_ps": 13.8, "structure_from_learned_potential": {"lattice_angstrom": [[11.336, 0.0, 0.0], [0.0, 11.336, 0.0], [0.0, 0.0, 35.439]], "sites_fractional": [["Ga", 0.0119, 0.0216, 0.4023], ["Ga", 0.2279, 0.2243, 0.4014], ["Ga", 0.9639, 0.4804, 0.3982], ["Ga", 0.3018, 0.7903, 0.3977], ["Ga", 0.4932, 0.9953, 0.4001], ["Ga", 0.7596, 0.2528, 0.3986], ["Ga", 0.5163, 0.5099, 0.3925], ["Ga", 0.7459, 0.7323, 0.4065], ["As", 0.1211, 0.3725, 0.3624], ["As", 0.376, 0.1284, 0.3616], ["As", 0.1343, 0.8817, 0.3639], ["As", 0.3782, 0.6305, 0.3589], ["As", 0.6277, 0.367, 0.3564], ["As", 0.8846, 0.1308, 0.3589], ["As", 0.6328, 0.8733, 0.3633], ["As", 0.873, 0.6301, 0.3598], ["Ga", 0.0045, 0.2534, 0.3188], ["Ga", 0.2519, 0.0013, 0.3203], ["Ga", 0.006, 0.7542, 0.3217], ["Ga", 0.2472, 0.4986, 0.321], ["Ga", 0.4981, 0.2498, 0.3187], ["Ga", 0.7537, 0.9996, 0.3216], ["Ga", 0.508, 0.7565, 0.32], ["Ga", 0.7517, 0.5012, 0.3192], ["As", 0.125, 0.125, 0.2799], ["As", 0.375, 0.375, 0.2799], ["As", 0.125, 0.625, 0.2799], ["As", 0.375, 0.875, 0.2799], ["As", 0.625, 0.125, 0.2799], ["As", 0.875, 0.375, 0.2799], ["As", 0.625, 0.625, 0.2799], ["As", 0.875, 0.875, 0.2799], ["Ga", 0.0, 0.0, 0.2399], ["Ga", 0.25, 0.25, 0.2399], ["Ga", 0.0, 0.5, 0.2399], ["Ga", 0.25, 0.75, 0.2399], ["Ga", 0.5, 0.0, 0.2399], ["Ga", 0.75, 0.25, 0.2399], ["Ga", 0.5, 0.5, 0.2399], ["Ga", 0.75, 0.75, 0.2399], ["As", 0.125, 0.375, 0.1999], ["As", 0.375, 0.125, 0.1999], ["As", 0.125, 0.875, 0.1999], ["As", 0.375, 0.625, 0.1999], ["As", 0.625, 0.375, 0.1999], ["As", 0.875, 0.125, 0.1999], ["As", 0.625, 0.875, 0.1999], ["As", 0.875, 0.625, 0.1999], ["Ga", 0.0, 0.25, 0.1599], ["Ga", 0.25, 0.0, 0.1599], ["Ga", 0.0, 0.75, 0.1599], ["Ga", 0.25, 0.5, 0.1599], ["Ga", 0.5, 0.25, 0.1599], ["Ga", 0.75, 0.0, 0.1599], ["Ga", 0.5, 0.75, 0.1599], ["Ga", 0.75, 0.5, 0.1599], ["As", 0.125, 0.125, 0.12], ["As", 0.375, 0.375, 0.12], ["As", 0.125, 0.625, 0.12], ["As", 0.375, 0.875, 0.12], ["As", 0.625, 0.125, 0.12], ["As", 0.875, 0.375, 0.12], ["As", 0.625, 0.625, 0.12], ["As", 0.875, 0.875, 0.12], ["Ga", 0.0043, 0.9966, 0.0791], ["Ga", 0.2537, 0.2475, 0.0808], ["Ga", 0.0081, 0.4953, 0.08], ["Ga", 0.2574, 0.7453, 0.0793], ["Ga", 0.5049, 0.995, 0.0785], ["Ga", 0.7548, 0.2458, 0.0801], ["Ga", 0.5058, 0.4985, 0.0799], ["Ga", 0.7526, 0.7497, 0.0814], ["As", 0.1277, 0.365, 0.037], ["As", 0.3889, 0.1357, 0.0416], ["As", 0.1472, 0.881, 0.0404], ["As", 0.3891, 0.623, 0.0363], ["As", 0.6381, 0.3766, 0.0414], ["As", 0.8711, 0.1174, 0.0383], ["As", 0.6397, 0.8695, 0.0379], ["As", 0.8919, 0.6344, 0.0436], ["Ga", 0.0299, 0.1993, 0.0015], ["Ga", 0.2538, 0.0353, 0.0008], ["Ga", 0.993, 0.7865, 0.0055], ["Ga", 0.2953, 0.4553, 0.0057], ["Ga", 0.5048, 0.267, 0.9997], ["Ga", 0.7807, 0.9713, 0.9933], ["Ga", 0.5518, 0.7202, 0.997], ["Ga", 0.7777, 0.4973, 0.0074], ["N", 0.6357, 0.1358, 0.729], ["O", 0.8624, 0.971, 0.5497], ["O", 0.7003, 0.3904, 0.8872], ["O", 0.0296, 0.5221, 0.4419], ["O", 0.8194, 0.0545, 0.7505], ["B", 0.9547, 0.6784, 0.5569], ["O", 0.8051, 0.5481, 0.86], ["N", 0.2789, 0.9878, 0.9504], ["B", 0.5315, 0.1918, 0.8463], ["O", 0.4398, 0.4407, 0.7025], ["O", 0.1091, 0.1302, 0.4277], ["O", 0.9151, 0.9106, 0.422], ["O", 0.5291, 0.8086, 0.4804], ["N", 0.2801, 0.2517, 0.5243], ["O", 0.3202, 0.9521, 0.7286], ["O", 0.9043, 0.2189, 0.8021], ["B", 0.2464, 0.0455, 0.7274], ["O", 0.7518, 0.0008, 0.4936], ["B", 0.1676, 0.7764, 0.6666], ["O", 0.8852, 0.3926, 0.6409], ["Si", 0.7639, 0.8377, 0.8681], ["B", 0.1557, 0.0207, 0.9434], ["B", 0.5208, 0.2346, 0.5101], ["O", 0.4309, 0.7826, 0.721], ["B", 0.7129, 0.069, 0.8518], ["B", 0.1374, 0.3313, 0.6426], ["O", 0.8831, 0.6605, 0.5873], ["O", 0.4158, 0.9122, 0.8345], ["O", 0.1356, 0.1365, 0.5626], ["B", 0.1288, 0.9278, 0.8795], ["O", 0.7691, 0.369, 0.6964], ["N", 0.447, 0.2892, 0.4807], ["B", 0.0808, 0.4321, 0.4619], ["B", 0.8382, 0.2825, 0.7723], ["O", 0.2493, 0.2471, 0.4553], ["Si", 0.5451, 0.7328, 0.9087], ["O", 0.1727, 0.4829, 0.8178], ["B", 0.4847, 0.3407, 0.7145], ["O", 0.4778, 0.2207, 0.8129], ["B", 0.8683, 0.4095, 0.7147], ["O", 0.8986, 0.4415, 0.9758], ["B", 0.1864, 0.6973, 0.5504], ["O", 0.0211, 0.7732, 0.7974], ["B", 0.5507, 0.7393, 0.5103], ["O", 0.6086, 0.1963, 0.9682], ["B", 0.5852, 0.3606, 0.8943], ["O", 0.24, 0.9569, 0.8686], ["O", 0.9318, 0.9039, 0.4897], ["B", 0.1164, 0.2139, 0.4621], ["N", 0.8426, 0.7424, 0.8374], ["B", 0.3253, 0.6214, 0.9125], ["B", 0.4262, 0.2873, 0.7852], ["N", 0.8063, 0.7624, 0.4553], ["O", 0.1435, 0.8753, 0.6476], ["N", 0.2264, 0.8309, 0.8119], ["B", 0.1692, 0.1873, 0.529], ["O", 0.2098, 0.661, 0.9121], ["N", 0.9771, 0.9344, 0.6067], ["B", 0.013, 0.1444, 0.7935], ["O", 0.7757, 0.1744, 0.8552], ["O", 0.4811, 0.0324, 0.9659], ["B", 0.5672, 0.3103, 0.6465], ["O", 0.3675, 0.3952, 0.5726], ["O", 0.6634, 0.6981, 0.5175], ["B", 0.9074, 0.796, 0.8064], ["O", 0.6892, 0.0107, 0.9534], ["B", 0.4007, 0.5407, 0.6821], ["N", 0.9111, 0.8905, 0.9757], ["O", 0.8482, 0.8755, 0.7828], ["O", 0.483, 0.247, 0.5468], ["O", 0.4748, 0.3366, 0.6255], ["B", 0.4987, 0.3694, 0.4543], ["O", 0.9928, 0.0321, 0.7849], ["O", 0.4526, 0.7071, 0.5311], ["O", 0.5309, 0.2736, 0.8742], ["O", 0.5249, 0.4202, 0.921], ["O", 0.5374, 0.5095, 0.5952], ["B", 0.1526, 0.1333, 0.667], ["N", 0.1698, 0.4609, 0.489], ["O", 0.7185, 0.273, 0.7749], ["B", 0.399, 0.9973, 0.9388], ["O", 0.4824, 0.6295, 0.6779], ["O", 0.1694, 0.0655, 0.6989], ["N", 0.5498, 0.0034, 0.4504], ["O", 0.2658, 0.1245, 0.7565], ["O", 0.2935, 0.5349, 0.6663], ["B", 0.8874, 0.9811, 0.7724], ["O", 0.5161, 0.7766, 0.9511], ["B", 0.4923, 0.7442, 0.6905], ["B", 0.9752, 0.4512, 0.6609], ["O", 0.5541, 0.0415, 0.6731], ["B", 0.1309, 0.1673, 0.5995], ["B", 0.1891, 0.5674, 0.4993], ["O", 0.1277, 0.6649, 0.6562], ["O", 0.1614, 0.2558, 0.672], ["O", 0.2827, 0.7192, 0.5726], ["N", 0.2977, 0.315, 0.7873], ["B", 0.0096, 0.4234, 0.7653], ["B", 0.8501, 0.9608, 0.5122], ["B", 0.7916, 0.4327, 0.867], ["B", 0.2264, 0.2088, 0.7793], ["N", 0.5079, 0.3004, 0.7522], ["O", 0.6949, 0.9384, 0.7103], ["O", 0.8501, 0.8409, 0.905], ["O", 0.6815, 0.6051, 0.9778], ["B", 0.5686, 0.6284, 0.5988], ["O", 0.9804, 0.5063, 0.7908], ["O", 0.7822, 0.8415, 0.5951], ["B", 0.7185, 0.0371, 0.7308], ["O", 0.417, 0.6783, 0.8944], ["B", 0.4255, 0.4347, 0.9427], ["Si", 0.7206, 0.4778, 0.4443], ["N", 0.9062, 0.3582, 0.7494], ["N", 0.0976, 0.4538, 0.6504], ["B", 0.8868, 0.8619, 0.4558], ["N", 0.1228, 0.0846, 0.6308], ["B", 0.2048, 0.4075, 0.7888], ["O", 0.8752, 0.3568, 0.8507], ["B", 0.1017, 0.6455, 0.929], ["B", 0.462, 0.4184, 0.596], ["B", 0.5702, 0.1374, 0.6949], ["O", 0.7811, 0.5382, 0.4801], ["Si", 0.9646, 0.8688, 0.9314], ["O", 0.3435, 0.5224, 0.9343], ["N", 0.1187, 0.1012, 0.9739], ["B", 0.8506, 0.2468, 0.8395], ["O", 0.0485, 0.5386, 0.938], ["O", 0.7268, 0.1556, 0.4368], ["Si", 0.5122, 0.948, 0.8655], ["N", 0.4013, 0.8737, 0.4263], ["O", 0.6821, 0.3263, 0.6381], ["Si", 0.7889, 0.6754, 0.4943], ["O", 0.6177, 0.1727, 0.503], ["Si", 0.6625, 0.0825, 0.4698], ["O", 0.1375, 0.2885, 0.6069], ["O", 0.4343, 0.4289, 0.4286], ["O", 0.905, 0.6829, 0.5215], ["O", 0.653, 0.5821, 0.4187], ["B", 0.8882, 0.6273, 0.8484], ["B", 0.7802, 0.3646, 0.6575], ["B", 0.3227, 0.2673, 0.4859], ["O", 0.075, 0.6889, 0.5637], ["B", 0.4906, 0.8915, 0.4555], ["N", 0.5878, 0.0751, 0.8509], ["O", 0.6554, 0.6395, 0.9119], ["B", 0.6235, 0.2365, 0.7537], ["O", 0.9428, 0.4873, 0.6973], ["B", 0.3718, 0.2967, 0.5497], ["B", 0.7807, 0.7226, 0.5955], ["N", 0.61, 0.8328, 0.8772], ["O", 0.7785, 0.9699, 0.8496], ["O", 0.1021, 0.1636, 0.4979], ["O", 0.0411, 0.7441, 0.9418], ["O", 0.6826, 0.6551, 0.605], ["O", 0.1148, 0.2016, 0.7971], ["N", 0.4008, 0.3718, 0.9763], ["B", 0.5941, 0.0794, 0.961], ["B", 0.1089, 0.8208, 0.8213], ["O", 0.0089, 0.5944, 0.8483], ["O", 0.2101, 0.6724, 0.5122], ["O", 0.0491, 0.3171, 0.4533], ["O", 0.2369, 0.778, 0.6986], ["O", 0.6207, 0.3848, 0.4567], ["O", 0.4436, 0.9819, 0.9036], ["B", 0.3235, 0.839, 0.7162], ["B", 0.4035, 0.7117, 0.5662], ["B", 0.9314, 0.5235, 0.9499], ["B", 0.8802, 0.9166, 0.5844], ["B", 0.1738, 0.5547, 0.6584], ["B", 0.7266, 0.6125, 0.9411], ["O", 0.4769, 0.7079, 0.597], ["O", 0.0594, 0.8617, 0.8559], ["N", 0.0763, 0.9638, 0.9157], ["O", 0.8183, 0.4029, 0.4189], ["O", 0.5645, 0.8253, 0.6723], ["B", 0.0591, 0.5328, 0.8196], ["O", 0.5307, 0.2566, 0.6838], ["B", 0.6026, 0.9314, 0.6851], ["O", 0.1243, 0.3963, 0.7587], ["B", 0.077, 0.9575, 0.6268], ["B", 0.2932, 0.8971, 0.8373], ["O", 0.8447, 0.5944, 0.9342]]}, "structure_after_r2scan": {"lattice_angstrom": [[11.336, 0.0, 0.0], [0.0, 11.336, 0.0], [0.0, 0.0, 35.439]], "sites_fractional": [["Ga", 0.0071, 0.0106, 0.4009], ["Ga", 0.2211, 0.2244, 0.3988], ["Ga", 0.9561, 0.476, 0.3984], ["Ga", 0.2921, 0.7845, 0.3952], ["Ga", 0.4813, 0.9946, 0.4002], ["Ga", 0.7479, 0.256, 0.3964], ["Ga", 0.51, 0.5055, 0.392], ["Ga", 0.7362, 0.7296, 0.4072], ["As", 0.1145, 0.3727, 0.3617], ["As", 0.3718, 0.1288, 0.3607], ["As", 0.1301, 0.8786, 0.3615], ["As", 0.3744, 0.6267, 0.358], ["As", 0.6241, 0.3709, 0.3541], ["As", 0.8774, 0.1275, 0.3602], ["As", 0.6259, 0.8726, 0.3641], ["As", 0.8684, 0.6299, 0.3606], ["Ga", 0.9995, 0.2487, 0.3192], ["Ga", 0.2508, 0.0003, 0.3197], ["Ga", 0.0023, 0.7509, 0.3214], ["Ga", 0.2442, 0.4957, 0.3207], ["Ga", 0.4959, 0.2477, 0.3183], ["Ga", 0.7493, 0.997, 0.322], ["Ga", 0.506, 0.7547, 0.3201], ["Ga", 0.7521, 0.5028, 0.3188], ["As", 0.125, 0.125, 0.2799], ["As", 0.375, 0.375, 0.2799], ["As", 0.125, 0.625, 0.2799], ["As", 0.375, 0.875, 0.2799], ["As", 0.625, 0.125, 0.2799], ["As", 0.875, 0.375, 0.2799], ["As", 0.625, 0.625, 0.2799], ["As", 0.875, 0.875, 0.2799], ["Ga", 0.0, 0.0, 0.2399], ["Ga", 0.25, 0.25, 0.2399], ["Ga", 0.0, 0.5, 0.2399], ["Ga", 0.25, 0.75, 0.2399], ["Ga", 0.5, 0.0, 0.2399], ["Ga", 0.75, 0.25, 0.2399], ["Ga", 0.5, 0.5, 0.2399], ["Ga", 0.75, 0.75, 0.2399], ["As", 0.125, 0.375, 0.1999], ["As", 0.375, 0.125, 0.1999], ["As", 0.125, 0.875, 0.1999], ["As", 0.375, 0.625, 0.1999], ["As", 0.625, 0.375, 0.1999], ["As", 0.875, 0.125, 0.1999], ["As", 0.625, 0.875, 0.1999], ["As", 0.875, 0.625, 0.1999], ["Ga", 0.0, 0.25, 0.1599], ["Ga", 0.25, 0.0, 0.1599], ["Ga", 0.0, 0.75, 0.1599], ["Ga", 0.25, 0.5, 0.1599], ["Ga", 0.5, 0.25, 0.1599], ["Ga", 0.75, 0.0, 0.1599], ["Ga", 0.5, 0.75, 0.1599], ["Ga", 0.75, 0.5, 0.1599], ["As", 0.125, 0.125, 0.12], ["As", 0.375, 0.375, 0.12], ["As", 0.125, 0.625, 0.12], ["As", 0.375, 0.875, 0.12], ["As", 0.625, 0.125, 0.12], ["As", 0.875, 0.375, 0.12], ["As", 0.625, 0.625, 0.12], ["As", 0.875, 0.875, 0.12], ["Ga", 0.9987, 0.9996, 0.0791], ["Ga", 0.2494, 0.2508, 0.0802], ["Ga", 0.0031, 0.4989, 0.0798], ["Ga", 0.2513, 0.7505, 0.0794], ["Ga", 0.4988, 0.9994, 0.0786], ["Ga", 0.749, 0.2506, 0.0804], ["Ga", 0.5011, 0.5008, 0.0801], ["Ga", 0.749, 0.7525, 0.0812], ["As", 0.117, 0.3668, 0.0368], ["As", 0.3774, 0.1343, 0.0401], ["As", 0.1351, 0.8818, 0.0394], ["As", 0.3805, 0.6271, 0.0376], ["As", 0.6251, 0.3743, 0.0407], ["As", 0.8601, 0.1196, 0.0391], ["As", 0.6284, 0.8712, 0.0389], ["As", 0.8835, 0.635, 0.0424], ["Ga", 0.0147, 0.2034, 0.0017], ["Ga", 0.2348, 0.0364, 0.0001], ["Ga", 0.9775, 0.7898, 0.0043], ["Ga", 0.2817, 0.4645, 0.0065], ["Ga", 0.4868, 0.2699, 0.998], ["Ga", 0.7606, 0.9775, 0.9948], ["Ga", 0.5356, 0.7251, 0.9979], ["Ga", 0.7598, 0.5013, 0.0078], ["N", 0.5593, 0.1422, 0.7279], ["O", 0.7984, 0.9589, 0.5421], ["O", 0.6492, 0.402, 0.8822], ["O", 0.0195, 0.5134, 0.4428], ["O", 0.738, 0.0516, 0.7491], ["B", 0.9362, 0.6794, 0.559], ["O", 0.7566, 0.5593, 0.8566], ["N", 0.2534, 0.9828, 0.9498], ["B", 0.4796, 0.188, 0.8408], ["O", 0.3662, 0.451, 0.7035], ["O", 0.1051, 0.1228, 0.4235], ["O", 0.9206, 0.8929, 0.4214], ["O", 0.5216, 0.7836, 0.4721], ["N", 0.2663, 0.2333, 0.5203], ["O", 0.2141, 0.9449, 0.7308], ["O", 0.8395, 0.2222, 0.7982], ["B", 0.1534, 0.0436, 0.7224], ["O", 0.7668, 0.028, 0.4796], ["B", 0.097, 0.7681, 0.6606], ["O", 0.8124, 0.3759, 0.639], ["Si", 0.7277, 0.8475, 0.8697], ["B", 0.1304, 0.0207, 0.9432], ["B", 0.5068, 0.2266, 0.5089], ["O", 0.3354, 0.7843, 0.7197], ["B", 0.6679, 0.0753, 0.8507], ["B", 0.0607, 0.3222, 0.6367], ["O", 0.8619, 0.6561, 0.5885], ["O", 0.3765, 0.9009, 0.8339], ["O", 0.1144, 0.1281, 0.5581], ["B", 0.0928, 0.9316, 0.8788], ["O", 0.6975, 0.3712, 0.6953], ["N", 0.4353, 0.2795, 0.4785], ["B", 0.0554, 0.4163, 0.463], ["B", 0.7705, 0.2907, 0.77], ["O", 0.236, 0.2465, 0.4522], ["Si", 0.5137, 0.7388, 0.9105], ["O", 0.1148, 0.4847, 0.8141], ["B", 0.4104, 0.3505, 0.7151], ["O", 0.4086, 0.2069, 0.8097], ["B", 0.7984, 0.4148, 0.7121], ["O", 0.8738, 0.4427, 0.9744], ["B", 0.1702, 0.6903, 0.5526], ["O", 0.9726, 0.7925, 0.7958], ["B", 0.5361, 0.7388, 0.5072], ["O", 0.5835, 0.1994, 0.9643], ["B", 0.5359, 0.3643, 0.8877], ["O", 0.2042, 0.9563, 0.8673], ["O", 0.9211, 0.9006, 0.4897], ["B", 0.1027, 0.2048, 0.4576], ["N", 0.8007, 0.7549, 0.8377], ["B", 0.2936, 0.6298, 0.9155], ["B", 0.3582, 0.2834, 0.784], ["N", 0.7963, 0.7601, 0.4558], ["O", 0.0951, 0.8644, 0.6389], ["N", 0.183, 0.8286, 0.8108], ["B", 0.152, 0.1757, 0.5245], ["O", 0.1785, 0.6677, 0.913], ["N", 0.9308, 0.9196, 0.5963], ["B", 0.9454, 0.1449, 0.7888], ["O", 0.7268, 0.1831, 0.8548], ["O", 0.4564, 0.034, 0.9635], ["B", 0.4943, 0.3152, 0.6477], ["O", 0.3347, 0.3851, 0.5673], ["O", 0.645, 0.6943, 0.5172], ["B", 0.8587, 0.8072, 0.8052], ["O", 0.6657, 0.0109, 0.9551], ["B", 0.3181, 0.5396, 0.6799], ["N", 0.8888, 0.8956, 0.977], ["O", 0.7876, 0.8742, 0.7807], ["O", 0.4655, 0.2425, 0.5451], ["O", 0.4098, 0.3643, 0.6278], ["B", 0.4881, 0.3613, 0.4527], ["O", 0.9221, 0.0367, 0.7771], ["O", 0.4335, 0.7351, 0.5286], ["O", 0.4891, 0.2784, 0.8655], ["O", 0.4689, 0.4196, 0.9136], ["O", 0.4965, 0.5093, 0.5883], ["B", 0.0706, 0.1239, 0.661], ["N", 0.1221, 0.4326, 0.4963], ["O", 0.6517, 0.2777, 0.7729], ["B", 0.3712, 0.0002, 0.9374], ["O", 0.3872, 0.6374, 0.6744], ["O", 0.0786, 0.0537, 0.693], ["N", 0.5375, 0.9914, 0.4508], ["O", 0.1837, 0.1403, 0.7446], ["O", 0.2143, 0.516, 0.6636], ["B", 0.815, 0.9816, 0.7687], ["O", 0.4892, 0.7828, 0.9531], ["B", 0.3972, 0.7495, 0.6888], ["B", 0.9016, 0.4425, 0.6567], ["O", 0.4627, 0.0477, 0.6744], ["B", 0.0858, 0.1588, 0.5938], ["B", 0.157, 0.5346, 0.507], ["O", 0.0596, 0.6562, 0.6497], ["O", 0.0654, 0.2458, 0.667], ["O", 0.2668, 0.7332, 0.5716], ["N", 0.2303, 0.3106, 0.7846], ["B", 0.9439, 0.4305, 0.763], ["B", 0.8305, 0.9651, 0.5059], ["B", 0.741, 0.4439, 0.8626], ["B", 0.1555, 0.2091, 0.7736], ["N", 0.44, 0.3097, 0.7522], ["O", 0.6039, 0.9405, 0.7104], ["O", 0.8172, 0.8469, 0.9061], ["O", 0.6609, 0.61, 0.9786], ["B", 0.5439, 0.6215, 0.5952], ["O", 0.925, 0.5221, 0.7865], ["O", 0.7361, 0.8248, 0.5882], ["B", 0.6352, 0.0389, 0.7301], ["O", 0.3851, 0.6843, 0.897], ["B", 0.3925, 0.4402, 0.9423], ["Si", 0.7091, 0.4761, 0.4449], ["N", 0.8355, 0.3711, 0.7481], ["N", 0.021, 0.4455, 0.6439], ["B", 0.8829, 0.8543, 0.4557], ["N", 0.065, 0.0754, 0.6241], ["B", 0.1405, 0.4041, 0.7862], ["O", 0.8217, 0.3669, 0.8452], ["B", 0.0698, 0.6489, 0.9289], ["B", 0.4171, 0.4237, 0.5927], ["B", 0.4877, 0.1436, 0.6953], ["O", 0.7694, 0.5371, 0.4806], ["Si", 0.9338, 0.8739, 0.9321], ["O", 0.3122, 0.5349, 0.9394], ["N", 0.1011, 0.1066, 0.9728], ["B", 0.7953, 0.2551, 0.8366], ["O", 0.0178, 0.541, 0.9352], ["O", 0.6685, 0.1666, 0.4289], ["Si", 0.472, 0.9478, 0.8636], ["N", 0.3857, 0.8723, 0.4244], ["O", 0.6098, 0.3097, 0.6389], ["Si", 0.774, 0.6741, 0.4951], ["O", 0.6036, 0.1627, 0.5024], ["Si", 0.6447, 0.0852, 0.4655], ["O", 0.0825, 0.2806, 0.6017], ["O", 0.425, 0.4167, 0.4255], ["O", 0.8867, 0.6844, 0.5234], ["O", 0.6438, 0.5796, 0.4184], ["B", 0.8424, 0.638, 0.8467], ["B", 0.7082, 0.3537, 0.6567], ["B", 0.3112, 0.2549, 0.4827], ["O", 0.0576, 0.6897, 0.565], ["B", 0.4784, 0.8786, 0.4527], ["N", 0.5436, 0.0751, 0.846], ["O", 0.6212, 0.6424, 0.9133], ["B", 0.5543, 0.2438, 0.7524], ["O", 0.8733, 0.4862, 0.6925], ["B", 0.3512, 0.2851, 0.546], ["B", 0.752, 0.7086, 0.5932], ["N", 0.5743, 0.8388, 0.8784], ["O", 0.7391, 0.9798, 0.8511], ["O", 0.087, 0.1528, 0.493], ["O", 0.0081, 0.7456, 0.9429], ["O", 0.66, 0.631, 0.6031], ["O", 0.0501, 0.1941, 0.7945], ["N", 0.3836, 0.3786, 0.9766], ["B", 0.5696, 0.0809, 0.9598], ["B", 0.0656, 0.8288, 0.8202], ["O", 0.961, 0.602, 0.8452], ["O", 0.2, 0.6341, 0.5186], ["O", 0.0317, 0.3052, 0.4482], ["O", 0.1413, 0.7728, 0.6971], ["O", 0.6069, 0.3873, 0.4582], ["O", 0.4088, 0.9949, 0.901], ["B", 0.2246, 0.8341, 0.7165], ["B", 0.3874, 0.7263, 0.564], ["B", 0.902, 0.5233, 0.9477], ["B", 0.8301, 0.904, 0.5764], ["B", 0.0985, 0.5439, 0.6529], ["B", 0.6977, 0.6141, 0.941], ["O", 0.4643, 0.7119, 0.5936], ["O", 0.018, 0.8714, 0.8552], ["N", 0.0465, 0.966, 0.9159], ["O", 0.8066, 0.401, 0.4195], ["O", 0.4696, 0.8328, 0.6722], ["B", 0.0052, 0.5406, 0.8157], ["O", 0.4504, 0.2633, 0.6839], ["B", 0.5101, 0.9367, 0.6857], ["O", 0.0554, 0.3903, 0.7572], ["B", 0.0252, 0.9463, 0.6178], ["B", 0.2522, 0.8915, 0.836], ["O", 0.8129, 0.5901, 0.9315]]}, "definitions": "The barrier for holes is the channel's valence edge less the insulator's, and that for electrons is the insulator's conduction edge less the channel's. By our own rule, the glass's valence edge passes over one filled level for every 20 anions, which in oxides usually puts it 0.2 to 0.7 eV under the highest, and with nitrogen can put it further. Its conduction edge passes over up to as many empty levels that are spread over fewer than ten atoms.", "run_times": ["r²SCAN and HSE06 on the channel's crystal in our DFT code (8 atoms): 46 s on 16 vCPUs (Intel Xeon).", "melt, quench and vibrations of the glass with PET-MAD, 6 runs (135 atoms): 2,641 to 3,472 s each on 4 vCPUs (AMD EPYC).", "r²SCAN relaxation of the glass in our DFT code, 6 runs (135 atoms): 165 to 1,477 s each on 16 vCPUs (AMD EPYC, Intel Xeon).", "levels of the glass in our DFT code, once with HSE06 and twice with dielectric-dependent PBE0, 6 runs (135 atoms): 257 to 889 s each on 16 vCPUs (AMD EPYC, Intel Xeon).", "melt and quench of the insulator on the channel with PET-MAD, 10 runs (270 atoms): 627 to 1,609 s each on 16 vCPUs (AMD EPYC, Intel Xeon).", "r²SCAN relaxation of the stack in our DFT code, 10 runs (270 atoms): 295 to 1,028 s each on 16 vCPUs (AMD EPYC, Intel Xeon)."]}